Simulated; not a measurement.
{"formula": "C10H12CoN6O6", "space_group": "C2/c", "property": "effective masses", "method": {"name": "r²SCAN+rVV10 without spin–orbit coupling or phonons, as the bare bands' conductivity masses, averaged over each edge's carriers at 300 K", "program": "The DFT code and BoltzTraP2 26.3.1"}, "notes": ["A carrier's mass is the harmonic mean over directions.", "The distance to the next band is the least at one k-point, among the states within 0.1 eV of the edge.", "A density-of-states mass is that of one band with both spins which would hold as many carriers.", "The moments are held in their order, which a real crystal may have lost at 300 K. Another order, even of nearly the same energy, can halve or double a heavy mass.", "Values are capped at 50 mₑ. A heavier mass is only rough, and the interpolation's noise can make it far too light.", "Coordinates of k are in the reciprocal axes of the conventional cell.", "The remaining notes are on the crystal's structure and ground state.", "Without a U, the gap in r²SCAN+rVV10 of a compound with moments on an open d shell can be several times too narrow.", "r²SCAN+rVV10 can choose the wrong magnetic order, or give one to a crystal that really has none."], "caution": "Some of these results are doubtful; see the notes after them.", "structure": {"cell": {"a": 7.653, "b": 12.548, "c": 13.447, "beta": 90.64}, "sites": [["Co", "4e", 0, 0.2032, 0.25], ["C", "8f", 0.0139, 0.2377, 0.5722], ["C", "8f", 0.044, 0.2559, 0.4721], ["C", "8f", 0.1403, 0.1168, 0.0681], ["C", "8f", 0.1654, 0.0959, 0.965], ["C", "8f", 0.2273, 0.0564, 0.1502], ["O", "8f", 0.186, 0.082, 0.2381], ["O", "8f", 0.1644, 0.4851, 0.3718], ["O", "8f", 0.1947, 0.3137, 0.2632], ["N", "8f", 0.0344, 0.195, 0.0965], ["N", "8f", 0.0882, 0.1595, 0.8961], ["N", "8f", 0.2359, 0.4842, 0.0673], ["H", "8f", 0.0742, 0.2877, 0.629], ["H", "8f", 0.1281, 0.3188, 0.4461], ["H", "8f", 0.174, 0.3829, 0.2971], ["H", "8f", 0.1688, 0.4743, 0.5151], ["H", "8f", 0.2351, 0.5041, 0.1406], ["H", "8f", 0.2168, 0.1743, 0.7888]], "relaxed_in": "r²SCAN+rVV10", "starting_structure": "a measured one from the Crystallography Open Database"}, "values": {"electron_mass_mₑ": 14, "electron_masses_by_direction_mₑ": {"at 11° from the normal to the bc plane": 9.3, "along b": 13, "at 11° from c": 33}, "electron_density_of_states_mass_mₑ": 8.6, "effective_density_of_conduction_states_at_300_K_per_cm3": 6.3e+20, "conduction_bottom_at": "zone-boundary point k = (0, 1, 0)", "distance_to_the_next_conduction_band_of_its_spin_eV": 0.0, "distance_to_the_conduction_bottom_of_the_other_spin_eV": 0.05, "hole_mass_mₑ": "over 50", "hole_masses_by_direction_mₑ": {"along b": 46, "at 9° from [10−1]": "over 50", "at 22° from [101]": "over 50"}, "hole_density_of_states_mass_mₑ": 16, "effective_density_of_valence_states_at_300_K_per_cm3": 1.6e+21, "valence_top_at": "near k = (0.44, 0, −0.2)", "distance_to_the_next_valence_band_of_its_spin_eV": 0.0, "distance_to_the_valence_top_of_the_other_spin_eV": 0.2}, "ground_state": {"method": "r²SCAN+rVV10", "program": "dft", "energy_above_hull_meV_per_atom": 140, "magnetic_order": "ferromagnetic", "kind_of_order_is_decided_in_this_method": false}, "notes_on_the_results": {"notes": ["Holes, whose edge lies at a point near k = (0.44, 0, −0.2): 46.4 mₑ along b, 64 at 9° from [10−1] and 95 at 22° from [101], with a harmonic mean of 63. Their density-of-states mass, that of one band with both spins which would hold as many carriers as all their valleys do, is 15.8 mₑ. At the edge's own wavevector, the next band of its spin lies 0.03 eV lower. Among the states within 0.1 eV of the edge, that vertical distance falls to zero. The other spin's edge lies about 0.20 eV lower.", "HSE06 puts the valence top at zone-boundary point k = (0.5, 0.5, −0.5), so the holes' masses may differ from these.", "The gap of these bands, 1.48 eV, is well under HSE06's, 3.11, but HSE06 can overstate the gaps of such compounds, so either may be the nearer.", "The remaining notes are on the crystal's structure and ground state.", "Its volume ends 6% smaller than in the measured structure from which it began. The calculation leaves out thermal and zero-point expansion.", "The magnetic order is undecided, since the lowest states are too close to rank with confidence. The spins lie 7.3 Å or more apart and hardly couple, so they would be paramagnetic at all but the lowest temperatures."], "on_the_method": {"known_error": "We have no test on magnets or on crystals of molecules or on bands as narrow as its electrons' and holes', whose masses depend strongly on the functional, and whose real carriers often hop as small polarons."}}, "run_times": {"this_property": ["r²SCAN+rVV10 single point with band energies, 6 runs (70 atoms, 60 k-points, spin-polarised): from 62 s (bands at 31 k-points) to 6.8 min (bands at 320 k-points) on 16 vCPUs (Intel Xeon), summing to 21 min.", "BoltzTraP2, band interpolation and Boltzmann transport (70 atoms, 13 bands, 215 irreducible k-points): 4 s on 4 vCPUs (Intel Xeon).", "Together these used 5.6 vCPU-hours."]}}